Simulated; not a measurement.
{"formula": "K3LiHf2S6", "space_group": "C2/m", "property": "refractive index and optical absorption", "method": {"name": "r²SCAN by independent particles, moved to HSE06's gap, without excitons, local fields, phonons or spin–orbit coupling", "program": "dft", "known_error": "In our tests on 54 crystals with direct gaps over 1.2 eV, it missed the refractive index measured below the gap by 3% on average, while Abbe numbers were about a quarter too high, and absorption near the edge was often only half the measured."}, "notes": ["The onsets share the error of HSE06's gap. In our tests on 150 semiconductors to which it gave 1 to 4 eV, HSE06 missed the measured gap by 0.3 eV on average, and was up to about 1 eV too narrow in ionic ones.", "Coordinates of k are in the reciprocal axes of the conventional cell.", "The remaining notes are on the crystal's structure and ground state.", "The gap in r²SCAN is typically 20 to 30% too narrow, by our tests."], "structure": {"cell": {"a": 6.633, "b": 11.504, "c": 7.565, "beta": 106.9}, "sites": [["K", "2a", 0, 0, 0], ["K", "4g", 0, 0.3415, 0], ["Li", "2d", 0, 0.5, 0.5], ["Hf", "4h", 0, 0.1675, 0.5], ["S", "4i", 0.212, 0, 0.6915], ["S", "8j", 0.2423, 0.3228, 0.6957]], "relaxed_in": "r²SCAN", "starting_structure": "a calculated one from the Alexandria database"}, "values": {"refractive_index_at_long_wavelengths": 2.28, "electronic_permittivity": 5.22, "refractive_index_at_589_nm": 2.43, "refractive_index_at_589_nm_by_polarisation": {"perpendicular to the ab plane": 2.31, "along b": 2.48, "along a": 2.49}, "birefringence_at_long_wavelengths": 0.127, "birefringence_at_589_nm": 0.18, "abbe_number": 11, "onset_of_direct_absorption_at_1_per_μm_eV": 3.54, "onset_above_band_gap_eV": 0.51, "onset_of_direct_absorption_at_10_per_μm_eV": 3.6, "direct_absorption_at_589_nm_per_μm": 0, "efficiency_of_an_ideal_solar_cell_0.5_μm_thick_by_direct_absorption_percent": 1.1}, "ground_state": {"method": "r²SCAN", "program": "dft", "energy_above_hull_meV_per_atom": 0, "magnetic_order": "none"}, "notes_on_the_results": {"notes": ["Every transition is moved up by 0.58 eV, which makes the least direct gap 3.26 eV, as in HSE06. The band gap in HSE06 is 3.03 eV, and without phonons nothing is absorbed between the two.", "The transition across r²SCAN's least direct gap, at the zone-boundary point k = (0, 1, 0), is forbidden or nearly so: its Kane energy 2|p|²/m is under 0.01 eV. The first transition at that point whose mean Kane energy is 1 eV or more lies 0.40 eV higher.", "The polarisations' onsets lie close together: their spread, from where one reaches 1 per μm to where all do, is 0.07 eV.", "Up to 10 eV, the mean ε₂, smoothed by 0.1 eV, has peaks of 7.8 at 4.3 eV, 6.3 at 6.8 eV and 6.1 at 8.9 eV.", "Sunlight (AM1.5G) offers 1.7 mA/cm² above the band gap of 3.03 eV, of which a film 500 nm thick on a mirror, with no reflection at its front, absorbs 0.4 by direct transitions. With only the radiative loss of a perfect absorber with that gap, a film's efficiency would be 1.1%.", "Spin–orbit coupling, which is left out, narrows the band gap by 0.07 eV, but hardly changes the least direct one."]}, "run_times": {"this_property": ["HSE06 single point with band energies (12 atoms, 36 k-points, bands at 5 k-points): 11 s on 16 vCPUs (AMD EPYC).", "r²SCAN single point with independent-particle optics (12 atoms, 80 k-points, 121 bands, k·p interpolation between the k-points): 64 s on 4 vCPUs (Intel Xeon).", "r²SCAN single point with independent-particle optics (12 atoms, 80 k-points, 1 k-point for the optics, 34 empty bands): 28 s on 4 vCPUs (Intel Xeon).", "Together these used 9.1 vCPU-minutes."]}}